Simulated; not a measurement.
{"formula": "Er2Ni3B6", "space_group": "Cmmm", "property": "relaxed structure and formation energy", "method": {"name": "r²SCAN", "program": "our DFT code", "known_error": "On magnetic metals in our tests, it missed measured formation enthalpies by 0.08 eV per atom and volumes by 2% on average. Its competing phases and elements may have used one too. Put on one zero, their energies agreed within 0.13 meV per atom in nine of ten, but about one magnetic run in fifty ended in another state."}, "notes": ["A learned potential took the relaxation's first steps, and DFT finished it. No distortion of lower symmetry was looked for, except any that an order of spins or orbitals brings, so the crystal may be unstable against one.", "The hull is built from a list of measured and predicted phases of these elements, in the same method. Most of those were relaxed by a learned potential and then loosely by DFT, which in a few left the potential's cell as it was.", "The states at the Fermi level are averaged over about 0.1 eV.", "A label such as Ni1 counts that element's sites, in the structure's order.", "Our list of phases has no other structure of this formula, so none was compared.", "Er is calculated as trivalent, with its 4f electrons held in the core, so their moment and levels are left out. Its PAW file is pslibrary's, regenerated with an added f projector that was set by agreement with VASP.", "Holding 4f in the core leaves false steps in formation energy from one lanthanide to the next. The energy above the hull mostly cancels these steps. A frozen 4f shell overstates the lanthanides' contraction. In our r²SCAN tests against measured cells, insulators' volumes were typically 2% too large with Pr or Nd and 1 to 2% too small with Dy to Tm, against 0.5% too large with Y, La or Lu."], "caution": "Some of these results are doubtful; see the notes after them.", "values": {"formation_energy_eV_per_atom": -0.646, "energy_above_hull_meV_per_atom": 0, "band_gap_eV": 0.0, "states_at_fermi_level_per_eV_per_atom": 0.33, "unenhanced_sommerfeld_coefficient_mJ_per_K2_per_mol_of_atoms": 0.77, "density_g_per_cm3": 8.47, "volume_Å3_per_atom": 10.25, "magnetic_order_without_4f_moments": "ferromagnetic", "kind_of_order_is_decided_in_this_method": true, "net_moment_without_4f_moments_μB_per_formula_unit": 0.52, "dimensions_of_bonding": 3, "is_polar": false, "nearest_neighbours_Å": {"B–B": 1.73, "Ni–B": 2.11, "Er–B": 2.71}, "neighbours": {"Er": "12 B (4 at 2.71, 4 at 2.72 and 4 at 2.74 Å), 6 Ni (2 at 2.85, 2 at 2.92 and 2 at 2.93 Å) and 2 Er at 3.43 Å", "Ni1": "4 B at 2.20 Å, 4 Ni at 2.44 Å and 4 Er at 2.92 Å [2 more B at 2.96 Å]", "Ni2": "6 B (2 at 2.11 and 4 at 2.14 Å), 2 Ni at 2.44 Å and 4 Er (2 at 2.85 and 2 at 2.93 Å)", "B1": "3 B (1 at 1.73 and 2 at 1.74 Å), 2 Ni at 2.11 Å and 4 Er at 2.72 Å", "B2": "2 B at 1.74 Å (129° apart), 3 Ni (2 at 2.14 and 1 at 2.20 Å) and 4 Er (2 at 2.71 and 2 at 2.74 Å)"}, "lowest_mixture_of_other_formulas": [{"formula": "ErNiB4", "space_group": "I4/mmm", "share_of_atoms": 0.545, "formation_energy_eV_per_atom": -0.643, "structure_is_from": "the Materials Project"}, {"formula": "ErNi2B2", "space_group": "C2/c", "share_of_atoms": 0.455, "formation_energy_eV_per_atom": -0.621, "structure_is_from": "the Materials Project"}], "energy_above_that_mixture_meV_per_atom": -13}, "measured": ["Measured: volume 10.46 Å³/atom (diffraction)."], "structure": {"cell": {"a": 7.652, "b": 8.588, "c": 3.433}, "sites": [["Er", "4i", 0, 0.2246, 0], ["Ni", "2c", 0.5, 0, 0.5], ["Ni", "4g", 0.2735, 0, 0], ["B", "4h", 0.1128, 0, 0.5], ["B", "8q", 0.2339, 0.3504, 0.5]], "relaxed_in": "r²SCAN", "before_relaxation": {"source": "a calculated one from the Materials Project", "space_group": "Cmmm", "cell": {"a": 7.648, "b": 8.584, "c": 3.434}, "sites": [["Er", "4i", 0, 0.2247, 0], ["Ni", "2c", 0.5, 0, 0.5], ["Ni", "4g", 0.2732, 0, 0], ["B", "4h", 0.1128, 0, 0.5], ["B", "8q", 0.2338, 0.3502, 0.5]]}}, "notes_on_the_results": {"notes": ["The formation energy is relative to hcp Er (taken without spin, though weak 5d moments would lower it by about 20 meV per atom), ferromagnetic fcc Ni and α-rhombohedral B.", "The relaxed crystal is itself among the listed phases, one from the Materials Project, and the Materials Project or the COD lists a sample in its space group.", "DFT often gives a metal weak moments, outside its 4f shells, that the real one lacks, so this one's may not be real."]}, "run_times": {"relaxation_and_ground_state": ["The learned potential PET-OMat, first guess at the structure, which DFT may not use (11 atoms): 10 s on 4 vCPUs (AMD EPYC).", "Our DFT code, r²SCAN single point, 8 runs (11 atoms): from 6 s (288 k-points, light settings) to 19 s (784 k-points) on 4 vCPUs (AMD EPYC), summing to 94 s.", "Our DFT code, r²SCAN single point, 10 runs (spin-polarised): from 10 s (22 atoms, 144 k-points, light settings) to 38 s (44 atoms, 72 k-points, light settings) on 16 vCPUs (AMD EPYC), summing to 3.0 min.", "Our DFT code, r²SCAN relaxation, 3 runs (11 atoms): from 10 s (350 k-points, 6 steps) to 17 s (784 k-points, 5 steps) on 16 vCPUs (AMD EPYC), summing to 38 s.", "Our DFT code, r²SCAN single point with band energies (11 atoms, 768 k-points, bands at 322 k-points, spin-polarised): 24 s on 16 vCPUs (AMD EPYC).", "Together these used 72 vCPU-minutes."]}}